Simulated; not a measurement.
{"formula": "Cs2CdSnCl6", "space_group": "Fm-3m", "property": "band gap", "method": {"name": "HSE06, without phonons or spin–orbit coupling, but for the values that name the coupling", "program": "dft", "known_error": "In our tests on 31 oxides and halides of Zn, Cd, Ga, In, Ge, Sn or Sb, HSE06's gap was nearly always narrower than the measured one, by 0.55 eV on average."}, "notes": ["HSE06's band edges were sought on its k-mesh, at points where the ground state's bands lie at or near their edges, and where its own levels pointed to a narrower gap. So a place that symmetry doesn't fix is usually taken from those bands, and is only rough.", "The change that spin–orbit coupling makes to the gap is from HSE06 made self-consistent with it.", "Coordinates of k are in the reciprocal axes of the conventional cell."], "values": {"band_gap_eV": 2.59, "gap_type": "indirect", "valence_top_at": "X", "conduction_bottom_at": "L", "least_direct_gap_eV": 3.41, "least_direct_gap_at": "near k = (0.57, 0.51, 0.42)", "band_gap_with_spin_orbit_eV": 2.57, "least_direct_gap_with_spin_orbit_eV": 3.39}, "structure": {"cell": {"a": 10.741}, "sites": [["Cs", "8c", 0.25, 0.25, 0.25], ["Cd", "4a", 0, 0, 0], ["Sn", "4b", 0.5, 0.5, 0.5], ["Cl", "24e", 0.2427, 0, 0]], "relaxed_in": "r²SCAN+rVV10", "starting_structure": "a calculated one from the Alexandria database"}, "ground_state": {"method": "r²SCAN+rVV10", "program": "dft", "energy_above_hull_meV_per_atom": 12, "band_gap_eV": 2.08, "band_gap_with_spin_orbit_eV": 2.06, "magnetic_order": "none"}, "run_times": {"this_property": ["HSE06 single point with band energies, 2 runs (10 atoms): 13 s (3×3×3 k-mesh, bands at 4 k-points) and 16 s (16 k-points, bands at 2 k-points) on 16 vCPUs (Intel Xeon).", "HSE06+SOC single point with band energies (10 atoms, 16 k-points, bands at 2 k-points): 30 s on 16 vCPUs (AMD EPYC).", "Together these used 16 vCPU-minutes."]}}